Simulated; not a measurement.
{"formula": "Ca6In5", "space_group": "Immm", "property": "optical response and colour of a metal", "method": {"name": "r²SCAN", "program": "dft", "known_error": "In our tests on 21 metals, its reflectance near 633 nm missed the measured one by 4 percentage points in the median, but by 19 to 28 in copper, TiN and AuAl₂, and in an earlier test by 38 in VN."}, "notes": ["The spectrum is that of independent particles, without local fields or spin–orbit coupling. The free electrons' damping isn't calculated, but taken as 0.1 eV. The transitions between bands are smeared by 0.1 eV, and their lifetimes, which would smooth peaks and dips, are left out.", "A reflectance is a flat surface's at normal incidence, and the colour is that of its mirror reflection in daylight. They and ε are means over polarisations. The film is free-standing and has that mean ε, and the sunlight is AM1.5G. The sphere is far smaller than the wavelength, and a value for a range is a mean over photon energy. The dip is the lowest clear local minimum from 390 to 750 nm, and its place is only rough.", "The lowest plasmon is taken as the first energy at which ε₁ rises through zero with an ε₂ under 2, or under 5 if that zero is sharp. The strongest peak of energy loss can lie far higher. Over 8 eV ε₁ often grazes zero, so the plasmon can be many eV wide, and another zero could have counted. Its energy hasn't been tested against measurement."], "structure": {"cell": {"a": 5.349, "b": 7.775, "c": 16.131}, "sites": [["Ca", "4g", 0, 0.2535, 0], ["Ca", "8l", 0, 0.2469, 0.3379], ["In", "2b", 0, 0.5, 0.5], ["In", "4i", 0, 0, 0.1712], ["In", "4j", 0.5, 0, 0.3282]], "relaxed_in": "r²SCAN", "starting_structure": "a calculated one from the Alexandria database"}, "values": {"unscreened_plasma_energy_of_free_electrons_eV": 3.26, "least_unscreened_plasma_energy_over_polarisations_eV": 2.84, "polarisation_of_plasmon_and_onset": "along b", "lowest_plasmon_eV": 10.42, "interband_onset_eV": null, "reflectance_percent": {"450 nm": 52, "550 nm": 48, "633 nm": 53, "650 nm": 55}, "permittivity_at_633_nm": {"ε1": -4.4, "ε2": 9.5}, "dip_in_reflectance": {"wavelength_nm": 550, "reflectance_percent": 48}, "interband_ε2": {"0.5 eV": 62, "0.75 eV": 56, "1 eV": 39, "1.25 eV": 24, "1.5 eV": 13, "2 eV": 9.4, "3 eV": 8.2, "5 eV": 3.8}, "plasmonic_quality_−ε1/ε2_at_633_nm": 0.46, "colour_CIELAB": {"L*": 76, "a*": 3, "b*": -3, "C*": 4}, "sunlight_absorbed_by_an_opaque_piece_percent": 36, "daylight_through_a_10_nm_film_percent": 38, "width_of_hyperbolic_range_eV": 0.0, "absorption_of_a_small_sphere_in_water_um2_per_um3": {"400 to 700 nm": 26, "700 to 1350 nm": 6.7}, "mean_interband_ε2_from_800_to_2500_nm": 38}, "ground_state": {"method": "r²SCAN", "program": "dft", "energy_above_hull_meV_per_atom": 37, "magnetic_order": "none"}, "notes_on_the_results": {"notes": ["The free electrons' plasma energy is 3.26 eV (3.3 along a, 3.6 along b and 2.8 along c). The plasmon is given for light polarised along b, where the crystal conducts best. That polarisation's ε₁ first rises through zero at 2.07 eV, but with an ε₂ of 9.8 that is too damped to count as a plasmon. The lowest zero that is sharp, or has little loss, is the plasmon at 10.42 eV.", "For light polarised along b, the ε₂ of the transitions between bands is already over 1 at 0.3 eV, the lowest energy that is looked at, so no onset is given. A clear window, in which it stays under 1 just above the plasmon, is looked for only where the plasmon lies under 5 eV.", "At 633 nm, by axis, ε is −4.6 + 10i along a, −1.1 + 8.8i along b and −7.6 + 9.3i along c. Depending on the polarisation, it reflects 54% along a, 43% along b and 63% along c, a contrast of 20 points.", "The absorption of a small sphere of it in water has no strong, clear peak between 0.5 and 5 eV, but rises to 121 μm² per μm³ by 5 eV. The sphere's plasmon needs ε₁ near −3.5 and a small ε₂.", "From 0.36 eV to 0.81 eV, ε₁ is negative for one polarisation and positive for another, and that is the widest of several such stretches. But to count as hyperbolic it has to be larger in size than ε₂ in both, and no such range is 0.05 eV wide. Within that stretch it comes nearest at 0.48 eV, where ε is −8.8 + 62i along a, −117 + 77i along b and 22 + 75i along c."]}, "run_times": {"this_property": ["r²SCAN single point with independent-particle optics (11 atoms, 192 k-points, 96-point k-mesh for the optics, 185 bands, k·p interpolation between the k-points): 2.4 min on 4 vCPUs (AMD EPYC)."]}}